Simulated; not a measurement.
{"formula": "Na3Bi2NpSe6", "space_group": "C2/m", "property": "magnetic ordering temperature, exchange couplings and magnons", "method": {"name": "r²SCAN linear response, with a classical Monte Carlo", "program": "The DFT code and UppASD 6.0.2", "known_error": "Our tests had too few crystals with such spins to give its error."}, "notes": ["These values belong to the calculated collinear order, which may well not be the real one, and another order would have others.", "The spins are turned slightly, with all the electrons free to relax, and the energy is mapped on E = −Σ J e·e over pairs of unit vectors, so a positive J favours parallel spins.", "The response is on a k-mesh of 36 points, with 252 empty bands and a smearing of 0.05 eV.", "The Curie–Weiss temperature is much rougher than an ordering temperature, and can have the wrong sign where couplings compete.", "With the same couplings, quantum spins S would have mean-field and Curie–Weiss temperatures (S + 1)/S times as large as these classical ones.", "The remaining notes are on the crystal's structure and ground state.", "A partly filled 5f shell has several states in r²SCAN, and a calculation can end in one that is up to 0.1 eV per atom above the lowest, with another gap and another ranking of the magnetic orders.", "The ground state's moments on neptunium are the spins alone, without the orbital moments that spin–orbit coupling brings. The real moments on neptunium, and their order, may be quite different, or they may vanish.", "r²SCAN puts the filled 5f levels of neptunium too high and the empty ones too low, so the real gap may be much wider than r²SCAN's.", "The ground state's band edges weren't searched for again with spin–orbit coupling, so its gap with that may be too wide. The ground state's two gaps alone don't show whether spin–orbit coupling has inverted the bands.", "With spin–orbit coupling a gap in r²SCAN+rVV10 is usually too narrow, unless the bands are inverted, so it needn't be nearer the real one than the gap without.", "r²SCAN+rVV10 can choose the wrong magnetic order, or give one to a crystal that really has none."], "caution": "Some of these results are doubtful; see the notes after them.", "values": {"neel_temperature_K": null}, "structure": {"cell": {"a": 7.263, "b": 12.581, "c": 7.364, "beta": 109.16}, "sites": [["Na", "2a", 0, 0, 0], ["Na", "4g", 0, 0.3297, 0], ["Bi", "4h", 0, 0.1663, 0.5], ["Np", "2d", 0, 0.5, 0.5], ["Se", "4i", 0.2477, 0, 0.7431], ["Se", "8j", 0.2469, 0.3333, 0.7413]], "relaxed_in": "r²SCAN+rVV10", "starting_structure": "a calculated one from the Alexandria database"}, "ground_state": {"method": "r²SCAN+rVV10", "program": "dft", "energy_above_hull_meV_per_atom": 0, "magnetic_order": "antiferromagnetic", "kind_of_order_is_decided_in_this_method": false}, "notes_on_the_results": {"notes": ["Because of the f moments of Np, none of the figures below is given as a value.", "In this calculation it is an insulator. Its spins are Np 4.00 μB, with what they induce around them. Spin–orbit coupling is left out, and the functional describes the f moments of Np badly, so what follows may be far from the truth.", "The chief couplings in meV, each with the first atom's number of such neighbours and how their spins lie: Np–Np −0.27 (6 at 7.26 Å, 67% opposed), +0.03 (2 at 8.48 Å, opposed), +0.02 (4 at 9.46 Å, parallel).", "All of one atom's couplings add up to: Np +0.58 meV. In such a sum each counts as positive where it favours this order. The model fades them out between 7 and 14 Å, and each sum is of the faded ones, though the chief couplings are given whole. In the model, parallel spins lie 1.0 meV per spin above this order, with the structure held.", "Cooled in UppASD, the model ends in a spiral or canted state, 0.16 meV per spin below this order. That gain is 35.1% of the cooled state's energy. In that state the Np–Np pairs at 7.26 Å that are parallel in this order have a mean cosine of −0.50, and the Np–Np pairs at 7.26 Å that are opposed in this order have a mean cosine of −0.50.", "In a classical Monte Carlo (UppASD) the cooled state orders at 1.6 K, against 3.4 K in mean field. That state isn't the collinear order that was calculated. Couplings from small turns may not hold so far from the calculated order, so they suggest only that turning some spins would lower it. The Curie–Weiss temperature is −5.9 K for these classical spins.", "In our tests this response put near neighbours' couplings up to about 4 meV too far in favour of the order that it started from. With couplings as weak as these, that can decide whether the order is stable, and raise its temperature and its magnons' energies and speeds.", "The remaining notes are on the crystal's structure and ground state.", "Its orders lie further apart than couplings of spins could put them, mostly by their fillings of the 5f orbitals, so the order is in doubt."]}, "run_times": {"this_property": ["r²SCAN single point (24 atoms, 30 k-points, spin-polarised, light settings): 54 s on 16 vCPUs (Intel Xeon).", "r²SCAN single point with exchange couplings (24 atoms, 36 k-points, spin-polarised): 5.9 min on 32 vCPUs (Intel Xeon).", "UppASD, classical Heisenberg Monte Carlo temperature scan with the model's ground state (2 spins and 32 couplings per cell, supercells of some thousands of spins): 35 s on 16 vCPUs (AMD EPYC).", "Together these used 3.5 vCPU-hours."]}}